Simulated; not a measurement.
{"formula": "Hf3RuGa3", "space_group": "Cmcm", "property": "Mössbauer parameters", "of": {"nucleus": "99Ru"}, "method": {"name": "r²SCAN", "program": "dft", "known_error": "In our tests its isomer shifts missed 11 measured ones by 0.06 mm/s on average, of a range of 1.9."}, "notes": ["The parameters are for atoms at rest. Velocities are for the γ ray of 89.4 keV. The coupling is eQVzz, for the excited level's tabulated quadrupole moment Q of +231 mb (Stone, IAEA, INDC(NDS)-0833, 2021).", "The isomer shift is against Ru metal, from the density at the nucleus by a straight line that is fitted to the measured shifts of 11 sites. Four of those are complex ions, which we calculated in salts of our own choice. We haven't compared this nucleus's calculated couplings with measured ones.", "Spin–orbit coupling is left out, which can move the gradients at and beside Hf. In our tests it moved some heavy elements' by next to nothing, and Bi's in Bi₂Se₃ by over half."], "structure": {"cell": {"a": 3.58, "b": 10.187, "c": 13.472}, "sites": [["Hf", "4c", 0, 0.0117, 0.25], ["Hf", "8f", 0, 0.3191, 0.0937], ["Ru", "4a", 0, 0, 0], ["Ga", "4c", 0, 0.7462, 0.25], ["Ga", "8f", 0, 0.4014, 0.6054]], "relaxed_in": "r²SCAN", "starting_structure": "a calculated one from the Alexandria database"}, "values": {"sites": {"Ru": {"isomer_shift_mm_per_s": -0.23, "quadrupole_coupling_mm_per_s": 0.43, "Vzz_1e21_V_per_m2": 5.51, "asymmetry": 0.75, "Vzz_axis": "along a"}}}, "ground_state": {"method": "r²SCAN", "program": "dft", "energy_above_hull_meV_per_atom": 74, "magnetic_order": "none"}, "notes_on_the_results": {"notes": ["By Löwdin's projections, Ru's d orbitals hold 7.37 electrons, and dxy + dx²−y² − (dxz + dyz)/2 − dz² is −0.01, with z along the axis of Vzz. These counts move charge from anions to cations, so they compare only between sites with like neighbours, and to about 0.03 electron. A positive imbalance makes Vzz more positive, but uneven p orbitals, which aren't counted, often outweigh it."]}, "run_times": {"this_property": ["r²SCAN single point with electric field gradients, 2 runs (14 atoms): 28 s (384 k-points) and 46 s (864 k-points) on 16 vCPUs (Intel Xeon).", "r²SCAN single point (14 atoms, 384 k-points): 40 s on 16 vCPUs (Intel Xeon).", "Together these used 30 vCPU-minutes."]}}